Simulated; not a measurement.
{"subject": "A step of wet etching: the Si–O bond of Si(CH₃)₂F–OSiH₃, attacked in water by HF₂⁻, with 3 further water molecules", "context": "The cluster is a free molecule that stands for one site of a low-k organosilicate, with no lattice to hold it. The etchant is met in buffered and dilute HF. Clusters and etchants are crossed systematically, so this needn't be a workable etch, and one step's rate isn't a film's etch rate.", "cluster_smiles": "C[Si:1](C)(F)[O:2][SiH3]", "etchant_smiles": "[F-:3].F", "numbered_atoms": "1 is the centre, 2 leaves it, and 3 or an atom like it attacks. Protons on N, O, S and halogens are free to move, so the names are of the starting forms.", "total_charge": -1, "method": {"search": "A learned potential (OrbMol-v2), with a correction for the solvent that we fitted to DFT, searched at random for the complexes, intermediates and saddles, with protons passing directly or by way of the other molecules. It kept only paths on which the named etchant breaks the named bond, though a water may bind the centre too, and which leave the cluster's other bonds whole. So an attack by another of the molecules, on another bond or on a capping group may be faster. Most of that search ran on a quicker network that we taught to copy the potential, which then refined the lowest. All structures are closed shells, so no path by way of radicals, or of the solid's own electrons and holes, was searched.", "structures_and_vibrations": "B3LYP-D4 in PySCF, in a C-PCM continuum of water with SMD's radii (but at least 2 Å for metals), then converged the lowest candidates, followed each saddle downhill to both its ends by relaxations in short steps, and gave the vibrations, by differences of its forces. Its basis is def2-SVP on H to F, and def2-TZVP on heavier atoms without the main groups' f functions, with diffuse functions on N, chalcogens and halogens. Every structure, vibration and energy here is from DFT or beyond. ", "energies": "Final energies are single points by PySCF, in the def2-TZVPD basis with density fitting, in SMD's continuum of water at 25 °C, with SMD18's radii for Br and I and at least 2 Å for each metal. Elements past Kr have def2's scalar-relativistic core potentials, and there is no other relativity, no spin–orbit coupling and no counterpoise correction. The second continuum is C-PCM, with 1.2 times the van der Waals radii (1.32 Å for H, and at least 2.4 Å for metals) and no surface tensions. The values in a vacuum are on the same structures. There most ions with two or more negative charges don't bind their last electrons, which only the basis holds in. CCSD(T) is a composite estimate of its basis limit in a vacuum, with ωB97M-V's solvation energy added: Hartree–Fock in quadruple zeta, MP2's correlation extrapolated from triple and quadruple zeta (both by PySCF), and Psi4's DLPNO-CCSD(T) less its local MP2 in triple zeta, with its normal cut-offs, but for a tight one on pairs and looser ones on triples. The bases are jun-cc-pV(n+d)Z for H, B to F and Al to Cl, cc-pwCVnZ for the d block, and aug-cc-pwCVnZ less its highest diffuse shell for the heavier p block, with core potentials from Cu on. The d block's outer cores and the heavier p block's d shells are correlated, and other cores are frozen. On 14 small reactions of ours, the local approximation was 0.014 eV (0.6% of their mean size) from canonical CCSD(T) on average, and at most 0.04 eV (3%), and bound every complex a little too weakly.", "charges_and_bond_orders": "Charges, Wiberg's bond orders (both in intrinsic atomic orbitals) and frontier levels are ωB97M-V's in SMD. Atoms are numbered by their lines in that point's own structure, and angles are in degrees.", "free_energies": "A free energy adds to each method's energy the zero-point and thermal terms of a rigid rotor and harmonic oscillator, with Grimme's free-rotor entropy for soft modes, at 1 mol/L. Each state is the lowest arrangement that was found for it, with no symmetry number or entropy of conformers, so values are for one bond. Changes of conformer and of hydrogen bonds, the moves of protons away from an intermediate's centre or within the reactants' and products' complexes, and a metal's uptake of water are all taken to be fast.", "barriers_and_rates": "The barrier is the largest rise in free energy along the path, from the separate reactants, their complex, or any intermediate that is reached before that rise's top. B3LYP-D4, with estimated thermal terms, judges which minima off the path are so reached. But where such a minimum seemed deep enough to raise the barrier, and its way in lay within about 30 kJ/mol of that top, ωB97M-V at 25 °C settles it for all methods. Every method's barrier is along the path that is lowest by ωB97M-V, which needn't be its own lowest. Rates are Eyring's, with no tunnelling or recrossing. The continuum is that of pure water at 25 °C at every temperature, which is a rough stand-in for a hot or concentrated bath, and its own entropy is counted in the energy. Bringing molecules together costs a gas's entropy here, so a barrier from the separate reactants probably grows too fast with temperature, by roughly 15 kJ/mol in 100 K, and these rates give no reliable activation energy."}, "known_errors": "These calculations missed their check against measurements, in every method. On 31 measured rates of molecules in water, ωB97M-V's barriers are 13 kJ/mol (17%) off on average, which is over a hundredfold in rate. It orders 49 of 53 clearly different pairs of molecules' rates rightly, but its differences are about as far off as the measured ones are large. Against 19 etch rates of Si, Ge and their compounds, each taken as one site's barrier, it's 27 kJ/mol (30%) off, and orders only 16 of 21 clear pairs rightly, so it doesn't predict selectivities. Its 22 activation energies are 30 kJ/mol (51%) too low on average. No molecule tested an oxidation, fluoride's attack on Si, or any bond of Si or Ge but Si–O, and nothing tested HfO₂, ZrO₂, a low-k film or any III–V compound but AlN. For Si–O bonds, ωB97M-V's barriers are 13 kJ/mol (19%) too high on average for four methylsiloxanes with H₃O⁺ and OH⁻, but 30 (30%) too low against six etch rates of silica. In our own tests, three new searches in place of the one, with an earlier and less thorough way of following them up, moved 102 barriers by 4 kJ/mol (6%) on average, 13 of them by over 10, and by at most 26. Converging and vibrating the structures again in a triple-zeta basis on every atom moved 21 smaller cases' barriers by 1.2 kJ/mol (1.4%) on average, and by at most 4. The forces leave out the grid's response. Adding it, on a finer grid, moved 34 structures' free energies by 0.3 kJ/mol on average (0.4% of a typical barrier), and by at most 3.", "separate_reactants": {"about": "The zero of every level is the cluster alone at 1 mol/L, and the etchant together with its waters at 1 mol/L, each in the continuum. The etchant's waters are arranged as in a further search, for forms with fewer hydrogen bonds, whose softer vibrations lower the free energy. ", "cluster": {"centre": "Si2", "centre's_charge": 1.8, "centre's_neighbours": [{"atoms": "Si2–O5", "group": "O(Si), which leaves", "length_ang": 1.638, "bond_order": 0.74, "charge": -1.01, "hydrogen_bonds_accepted": 0}, {"atoms": "Si2–C1", "group": "CH₃", "length_ang": 1.844, "bond_order": 0.83, "charge": -0.94, "angle_from_the_leaving_atom": 110}, {"atoms": "Si2–C3", "group": "CH₃", "length_ang": 1.846, "bond_order": 0.82, "charge": -0.94, "angle_from_the_leaving_atom": 111}, {"atoms": "Si2–F4", "group": "F", "length_ang": 1.638, "bond_order": 0.61, "charge": -0.6, "hydrogen_bonds_accepted": 0, "angle_from_the_leaving_atom": 105}], "highest_filled_eV": -10.592, "lowest_empty_eV": 0.923}, "etchant_with_its_waters": {"molecules": "HF₂⁻ + 3 H₂O", "highest_filled_eV": -11.33, "imaginary_modes_counted_as_real_per_cm": ["52i"]}}, "mechanism": "associative: the centre takes a new group, and the bond breaks afterwards", "lowest_path_found": [{"point": "the reactants' complex", "molecules": "Si₂C₂H₉OF + HF₂⁻ + 3 H₂O", "free_energy_at_25_C_kJ_per_mol": {"ωB97M-V": 42.9, "PBE0-D3(BJ)": 39.9, "r²SCAN-D4": 36.5, "LC-ωPBE-D3(BJ)": 45.9, "ωB97M-V in C-PCM": 42.8}, "energy_without_thermal_terms_by_ωB97M-V_kJ_per_mol": -28.5, "centre": "Si2", "centre's_charge": 1.77, "centre's_neighbours": [{"atoms": "Si2–O5", "group": "O(Si), which leaves", "length_ang": 1.649, "bond_order": 0.73, "charge": -1.0, "hydrogen_bonds_accepted": 1}, {"atoms": "Si2–C1", "group": "CH₃", "length_ang": 1.839, "bond_order": 0.84, "charge": -0.93, "angle_from_the_leaving_atom": 110}, {"atoms": "Si2–C3", "group": "CH₃", "length_ang": 1.843, "bond_order": 0.83, "charge": -0.93, "angle_from_the_leaving_atom": 111}, {"atoms": "Si2–F4", "group": "F", "length_ang": 1.645, "bond_order": 0.6, "charge": -0.58, "hydrogen_bonds_accepted": 1, "angle_from_the_leaving_atom": 105}]}, {"point": "saddle 1", "what": "Between the two ends of its descents, Si2–F7 forms.", "unstable_mode_per_cm": "48i", "that_mode_mostly_changes": ["Si2–F7"], "free_energy_at_25_C_kJ_per_mol": {"ωB97M-V": 60.6, "PBE0-D3(BJ)": 64.8, "r²SCAN-D4": 55.6, "LC-ωPBE-D3(BJ)": 68.5, "ωB97M-V in C-PCM": 57.0}, "energy_without_thermal_terms_by_ωB97M-V_kJ_per_mol": -14.1, "centre": "Si2", "centre's_charge": 1.76, "centre's_neighbours": [{"atoms": "Si2–O5", "group": "O(Si), which leaves", "length_ang": 1.657, "bond_order": 0.72, "charge": -1.01, "hydrogen_bonds_accepted": 0}, {"atoms": "Si2–C1", "group": "CH₃", "length_ang": 1.861, "bond_order": 0.81, "charge": -0.92, "angle_from_the_leaving_atom": 116}, {"atoms": "Si2–C3", "group": "CH₃", "length_ang": 1.861, "bond_order": 0.81, "charge": -0.92, "angle_from_the_leaving_atom": 116}, {"atoms": "Si2–F4", "group": "F", "length_ang": 1.677, "bond_order": 0.55, "charge": -0.63, "hydrogen_bonds_accepted": 0, "angle_from_the_leaving_atom": 97}, {"atoms": "Si2–F7", "group": "F", "length_ang": 2.361, "bond_order": 0.14, "charge": -0.65, "hydrogen_bonds_accepted": 2, "angle_from_the_leaving_atom": 79}]}, {"point": "intermediate 1", "what": "an adduct", "molecules": "Si₂C₂H₉OF₂⁻ + HF + 3 H₂O", "free_energy_at_25_C_kJ_per_mol": {"ωB97M-V": 54.6, "PBE0-D3(BJ)": 60.8, "r²SCAN-D4": 49.3, "LC-ωPBE-D3(BJ)": 64.3, "ωB97M-V in C-PCM": 54.4}, "energy_without_thermal_terms_by_ωB97M-V_kJ_per_mol": -24.8, "centre": "Si2", "centre's_charge": 1.73, "centre's_neighbours": [{"atoms": "Si2–O5", "group": "O(Si), which leaves", "length_ang": 1.711, "bond_order": 0.65, "charge": -0.98, "hydrogen_bonds_accepted": 1}, {"atoms": "Si2–C1", "group": "CH₃", "length_ang": 1.875, "bond_order": 0.8, "charge": -0.91, "angle_from_the_leaving_atom": 118}, {"atoms": "Si2–C3", "group": "CH₃", "length_ang": 1.873, "bond_order": 0.8, "charge": -0.91, "angle_from_the_leaving_atom": 118}, {"atoms": "Si2–F4", "group": "F", "length_ang": 1.767, "bond_order": 0.45, "charge": -0.66, "hydrogen_bonds_accepted": 0, "angle_from_the_leaving_atom": 88}, {"atoms": "Si2–F7", "group": "F", "length_ang": 1.844, "bond_order": 0.38, "charge": -0.61, "hydrogen_bonds_accepted": 2, "angle_from_the_leaving_atom": 86}], "imaginary_modes_counted_as_real_per_cm": ["34i"]}, {"point": "saddle 2", "what": "Between the two ends of its descents, Si2–O5 breaks and H22 moves from F8 to O5.", "unstable_mode_per_cm": "115i", "that_mode_mostly_changes": ["F8–H22", "O5–H22", "Si2–O5"], "free_energy_at_25_C_kJ_per_mol": {"ωB97M-V": 69.0, "PBE0-D3(BJ)": 73.1, "r²SCAN-D4": 63.8, "LC-ωPBE-D3(BJ)": 76.7, "ωB97M-V in C-PCM": 70.5}, "energy_without_thermal_terms_by_ωB97M-V_kJ_per_mol": -1.7, "centre": "Si2", "centre's_charge": 1.76, "centre's_neighbours": [{"atoms": "Si2–O5", "group": "OH(Si), which leaves", "length_ang": 2.03, "bond_order": 0.33, "charge": -0.92, "hydrogen_bonds_accepted": 0}, {"atoms": "Si2–C1", "group": "CH₃", "length_ang": 1.867, "bond_order": 0.81, "charge": -0.91, "angle_from_the_leaving_atom": 89}, {"atoms": "Si2–C3", "group": "CH₃", "length_ang": 1.866, "bond_order": 0.81, "charge": -0.91, "angle_from_the_leaving_atom": 87}, {"atoms": "Si2–F4", "group": "F", "length_ang": 1.647, "bond_order": 0.6, "charge": -0.6, "hydrogen_bonds_accepted": 0, "angle_from_the_leaving_atom": 83}, {"atoms": "Si2–F7", "group": "F", "length_ang": 1.737, "bond_order": 0.48, "charge": -0.63, "hydrogen_bonds_accepted": 1, "angle_from_the_leaving_atom": 172}], "other_changing_bonds": [{"atoms": "O5–H22", "length_ang": 1.172, "bond_order": 0.45}, {"atoms": "F8–H22", "length_ang": 1.178, "bond_order": 0.37}], "other_imaginary_modes_counted_as_real_per_cm": ["12i"]}, {"point": "the products' complex", "molecules": "SiC₂H₆F₂ + SiH₄O + F⁻ + 3 H₂O", "free_energy_at_25_C_kJ_per_mol": {"ωB97M-V": 41.8, "PBE0-D3(BJ)": 44.7, "r²SCAN-D4": 36.1, "LC-ωPBE-D3(BJ)": 49.6, "ωB97M-V in C-PCM": 47.5}, "energy_without_thermal_terms_by_ωB97M-V_kJ_per_mol": -28.5, "centre": "Si2", "centre's_charge": 1.84, "centre's_neighbours": [{"atoms": "Si2–O5", "group": "OH(Si), which leaves", "length_ang": 3.513, "bond_order": 0, "charge": -0.92, "hydrogen_bonds_accepted": 1}, {"atoms": "Si2–C1", "group": "CH₃", "length_ang": 1.835, "bond_order": 0.84, "charge": -0.94}, {"atoms": "Si2–C3", "group": "CH₃", "length_ang": 1.836, "bond_order": 0.84, "charge": -0.94}, {"atoms": "Si2–F4", "group": "F", "length_ang": 1.628, "bond_order": 0.63, "charge": -0.59, "hydrogen_bonds_accepted": 0}, {"atoms": "Si2–F8", "group": "F", "length_ang": 1.63, "bond_order": 0.62, "charge": -0.57, "hydrogen_bonds_accepted": 1}]}], "barrier": {"at_25_C_kJ_per_mol": {"ωB97M-V": 69.0, "PBE0-D3(BJ)": 73.1, "r²SCAN-D4": 63.8, "LC-ωPBE-D3(BJ)": 76.7, "ωB97M-V in C-PCM": 70.5}, "range_over_the_methods_kJ_per_mol": 12.9, "that_range_as_percent_of_ωB97M-V's_barrier": 19, "by_ωB97M-V_it_runs": "from the separate reactants to saddle 2", "its_parts_by_ωB97M-V_kJ_per_mol": {"energy_in_a_vacuum": -36.3, "the_continuum": 34.6, "zero_point_energy": 8.1, "thermal_enthalpy": -5.7, "minus_T_times_entropy": 68.3}, "the_same_rise_by_the_structures'_B3LYP-D4_kJ_per_mol": 85.5}, "rates": [{"celsius": 25, "barrier_by_ωB97M-V_kJ_per_mol": 69.0, "log10_of_the_rate_per_second_with_1_mol_per_L_of_etchant": {"ωB97M-V": 0.7, "PBE0-D3(BJ)": 0.0, "r²SCAN-D4": 1.6, "LC-ωPBE-D3(BJ)": -0.6, "ωB97M-V in C-PCM": 0.4}, "log10_of_the_dilute_rate_constant_from_the_separate_reactants_by_ωB97M-V_L_per_mol_s": 0.7}, {"celsius": 80, "barrier_by_ωB97M-V_kJ_per_mol": 80.8, "log10_of_the_rate_per_second_with_1_mol_per_L_of_etchant": {"ωB97M-V": 0.9, "PBE0-D3(BJ)": 0.3, "r²SCAN-D4": 1.7, "LC-ωPBE-D3(BJ)": -0.2, "ωB97M-V in C-PCM": 0.7}}], "net_reaction": {"about": "That bond's reaction with the neutral reagent, between separate molecules in the continuum with no explicit water, each at 1 mol/L but for water, which is pure. Against eight measured equilibria, ωB97M-V's net reactions are 28 kJ/mol (109%) too favourable for the four in which HF replaces a borate's OH, and 6 (47%) off on average for the rest. Against the NBS tables (Wagman et al., J. Phys. Chem. Ref. Data 11, Suppl. 2, 1982), ωB97M-V in SMD hydrates a lone HF 14 kJ/mol (43%) too weakly, and a water 4 kJ/mol (16%) too strongly, which by itself makes the side with HF too high.", "smiles": "C[Si](C)(F)O[SiH3] + F >> C[Si](C)(F)F + O[SiH3]", "free_energy_at_25_C_kJ_per_mol": {"ωB97M-V": -32.0, "PBE0-D3(BJ)": -29.9, "r²SCAN-D4": -34.8, "LC-ωPBE-D3(BJ)": -28.6, "CCSD(T)": -29.8, "ωB97M-V in C-PCM": -28.3}, "energy_without_thermal_terms_by_ωB97M-V_kJ_per_mol": -26.8}, "other_saddles_or_held_points": {"about": "These are the structures' own B3LYP-D4 energies, with no thermal terms, above the reactants' complex. None is on the paths above.", "list": [{"between": ["the products' complex", "an adduct"], "is_a_saddle": true, "energy_kJ_per_mol": 42.2, "changing_bonds_ang": ["Si–O 2.23"]}]}, "starts_in_the_search": 10058, "series": ["Si–OSiH₃, with F or CH₃ on the centre, in which what changes is the number of CH₃ groups on the centre", "Si(CH₃)₂F–OSiH₃ with each etchant"], "structures_ang": {"the separate cluster": ["C 0.854 1.786 1.025", "Si 0.630 0.085 0.349", "C -0.235 -1.114 1.454", "F 2.125 -0.522 0.061", "O -0.094 0.168 -1.118", "Si -0.979 -0.533 -2.313", "H -0.127 2.251 1.215", "H 1.411 1.756 1.975", "H 1.407 2.421 0.315", "H 0.296 -1.211 2.414", "H -0.294 -2.110 0.986", "H -1.261 -0.769 1.661", "H -0.070 -1.138 -3.316", "H -1.860 -1.585 -1.748", "H -1.803 0.515 -2.959"], "the reactants' complex": ["C -0.457 1.867 -1.079", "Si -0.257 0.113 -1.592", "C -0.876 -0.335 -3.268", "F 1.354 -0.221 -1.578", "O -0.896 -0.875 -0.436", "Si -1.282 -2.468 -0.173", "F 0.232 2.565 2.539", "F 2.369 2.223 1.811", "O -1.194 0.321 2.236", "O 2.728 -0.290 0.985", "O 0.907 -1.511 2.736", "H 0.006 2.048 -0.097", "H 0.014 2.536 -1.817", "H -1.526 2.125 -1.012", "H -0.394 0.289 -4.037", "H -1.965 -0.175 -3.326", "H -0.669 -1.393 -3.499", "H -1.993 -2.544 1.121", "H -2.160 -2.947 -1.267", "H -0.048 -3.285 -0.134", "H 1.300 2.400 2.175", "H -1.178 0.100 1.288", "H -0.697 1.170 2.313", "H 2.614 0.651 1.265", "H 2.362 -0.324 0.086", "H 0.138 -0.905 2.651", "H 1.566 -1.133 2.111"], "saddle 1": ["C 1.918 -1.960 1.212", "Si 0.801 -2.110 -0.269", "C 1.264 -1.330 -1.894", "F 0.989 -3.734 -0.639", "O -0.822 -2.177 0.058", "Si -1.998 -1.143 0.562", "F 0.377 0.145 0.288", "F -1.580 1.498 -3.129", "O -0.748 3.766 0.575", "O 0.114 1.783 2.264", "O 0.023 2.005 -1.407", "H 1.331 -1.719 2.112", "H 2.464 -2.898 1.396", "H 2.650 -1.151 1.070", "H 0.381 -0.865 -2.361", "H 2.018 -0.541 -1.754", "H 1.667 -2.080 -2.592", "H -3.227 -1.977 0.657", "H -1.745 -0.589 1.912", "H -2.283 -0.059 -0.405", "H -0.909 1.710 -2.382", "H -0.502 3.099 1.267", "H -1.709 3.864 0.649", "H 0.225 1.090 1.552", "H -0.571 1.431 2.851", "H 0.173 1.222 -0.791", "H -0.302 2.718 -0.805"], "intermediate 1": ["C -0.501 -1.409 -2.308", "Si 0.239 0.064 -1.415", "C 2.020 0.613 -1.601", "F -0.372 1.194 -2.628", "O -0.720 0.870 -0.250", "Si -1.935 1.964 -0.504", "F 0.757 -1.043 -0.034", "F -1.465 -0.497 3.487", "O 0.052 0.967 2.352", "O 2.394 -0.375 1.961", "O -1.182 -2.362 1.365", "H 0.007 -2.353 -2.061", "H -0.487 -1.269 -3.399", "H -1.558 -1.513 -2.006", "H 2.693 -0.259 -1.653", "H 2.320 1.195 -0.713", "H 2.183 1.239 -2.490", "H -2.973 1.441 -1.423", "H -1.438 3.271 -0.996", "H -2.556 2.182 0.828", "H -0.204 0.917 1.394", "H -0.802 0.151 3.011", "H 0.950 0.547 2.378", "H 1.903 -0.722 1.179", "H 2.519 -1.141 2.542", "H -0.494 -1.886 0.853", "H -1.349 -1.784 2.133"], "saddle 2": ["C -1.622 -2.335 0.499", "Si -0.694 -0.869 -0.189", "C 1.130 -0.865 -0.581", "F -1.473 0.582 -0.170", "O -0.192 -0.345 1.707", "Si 0.156 -1.265 3.035", "F -1.219 -1.110 -1.827", "F 0.532 1.885 1.848", "O 1.427 2.244 -2.461", "O -0.610 0.816 -3.729", "O 0.354 3.459 -0.255", "H -2.403 -2.004 1.203", "H -2.100 -2.923 -0.298", "H -0.947 -3.010 1.051", "H 1.335 -1.112 -1.632", "H 1.652 -1.593 0.061", "H 1.562 0.123 -0.360", "H -1.083 -1.774 3.674", "H 0.887 -0.415 4.007", "H 1.005 -2.424 2.663", "H 2.043 1.576 -2.124", "H 0.160 0.771 1.764", "H 1.046 2.666 -1.650", "H 0.106 1.324 -3.283", "H -0.851 0.124 -3.084", "H -0.590 3.615 -0.406", "H 0.392 2.860 0.536"], "the products' complex": ["C -2.054 0.072 -0.627", "Si -0.939 0.964 -1.779", "C 0.233 -0.009 -2.803", "F -1.859 1.859 -2.782", "O 1.413 -0.236 0.537", "Si 2.698 0.758 0.287", "F -0.004 -0.024 2.587", "F -0.128 2.117 -0.959", "O -1.267 -2.272 2.269", "O -0.793 2.406 1.963", "O 0.354 -2.769 0.002", "H -2.733 0.773 -0.118", "H -1.471 -0.469 0.131", "H -2.659 -0.660 -1.187", "H -0.332 -0.678 -3.472", "H 0.862 0.653 -3.418", "H 0.883 -0.625 -2.165", "H 2.438 2.123 0.811", "H 2.954 0.824 -1.171", "H 3.923 0.237 0.953", "H -0.253 -2.723 0.773", "H -0.804 -1.406 2.451", "H -1.072 -2.830 3.036", "H 0.858 -0.138 1.385", "H -0.556 2.474 1.026", "H -0.517 1.487 2.217", "H 0.824 -1.909 0.051"]}, "run_times": ["search by a learned potential (OrbMol-v2) plus a model of solvation (27 atoms): 624 s on 32 vCPUs (AMD EPYC).", "convergence of saddles, with the descents to their ends, by B3LYP-D4 in C-PCM water, in PySCF, 4 runs (27 atoms): 539 to 1,767 s each on 8 vCPUs (AMD EPYC).", "relaxation of the lowest candidates by B3LYP-D4 in C-PCM water, in PySCF, 3 runs (27 atoms): 319 to 413 s each on 8 vCPUs (AMD EPYC, Intel Xeon).", "vibrations by B3LYP-D4 in C-PCM water, in PySCF, 6 runs (15 to 27 atoms): 158 to 780 s each on 16 vCPUs (AMD EPYC, Intel Xeon).", "def2-TZVPD single points in PySCF, in four functionals in SMD water, and in ωB97M-V also in C-PCM and a vacuum, 12 runs (2 to 27 atoms): 11 to 1,146 s each on 4 vCPUs (AMD EPYC, Intel Xeon).", "search by a learned potential (OrbMol-v2) plus a model of solvation, 3 runs (11 to 15 atoms): 12 to 333 s each on 16 vCPUs (AMD EPYC).", "relaxation of the lowest candidates by B3LYP-D4 in C-PCM water, in PySCF, 5 runs (2 to 15 atoms): 12 to 198 s each on 4 vCPUs (AMD EPYC, Intel Xeon).", "vibrations by B3LYP-D4 in C-PCM water, in PySCF, 4 runs (2 to 12 atoms): 7 to 189 s each on 4 vCPUs (AMD EPYC, Intel Xeon).", "search by a learned potential (OrbMol-v2) plus a model of solvation, 2 runs (2 to 6 atoms): 11 to 18 s each on 4 vCPUs (AMD EPYC)."]}